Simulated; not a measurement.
{"material": "amorphous As₄₄Ge₁₆P₇Se₃₃", "nominal_atomic_percent": {"As": 44.0, "Ge": 16.0, "P": 7.0, "Se": 33.0}, "how_its_cells_were_made": "A learned potential (a NEP) cooled 6 melts of about 100 atoms (starting temperature 1200 K) at 0.7 K/ps, under 0.3 GPa, and another, PET-MAD, annealed them. VASP, in r²SCAN+rVV10 without spin, then relaxed each glass's atoms and volume at 0 K. The melts were cooled under a load, which was chosen to bring six trial glasses near their measured densities. So fast a quench leaves more disorder than a real glass has, and the composition may really crystallise or unmix.", "cell": "Number 2 of 6. One cell's values scatter about the glass's.", "atoms_in_the_cell": {"As": 45, "Ge": 16, "P": 7, "Se": 34}, "structure": {"method": "A learned potential's quench, last relaxed in r²SCAN+rVV10 by our DFT code.", "cubic_cell_side_angstrom": 14.054, "positions_angstrom": {"As": [[9.04, 7.39, 2.58], [13.68, 0.29, 11.55], [0.42, 1.27, 1.46], [8.35, 6.43, 0.36], [5.42, 6.65, 2.54], [9.57, 9.2, 7.31], [8.13, 2.28, 8.78], [8.72, 3.04, 11.84], [3.95, 7.42, 7.6], [7.15, 2.24, 6.43], [8.99, 0.92, 1.02], [9.61, 3.45, 0.13], [10.05, 4.77, 10.64], [1.09, 9.88, 8.58], [13.65, 12.13, 6.53], [11.85, 1.22, 10.11], [6.03, 6.34, 10.73], [3.34, 4.31, 9.62], [6.74, 4.89, 1.43], [8.29, 12.59, 6.64], [1.65, 13.76, 14.04], [13.93, 13.64, 3.32], [13.34, 9.7, 6.58], [3.13, 13.3, 1.96], [5.23, 1.46, 10.58], [13.96, 11.98, 0.1], [5.13, 12.08, 9.59], [11.03, 1.48, 2.23], [5.02, 8.49, 0.92], [7.55, 10.52, 7.81], [13.55, 12.23, 10.29], [0.27, 10.61, 12.07], [8.47, 7.01, 7.51], [3.64, 13.61, 10.85], [7.55, 1.59, 3.04], [8.4, 13.95, 9.19], [10.38, 3.44, 8.58], [6.28, 13.98, 6.08], [5.18, 13.13, 12.74], [6.59, 11.51, 11.53], [9.1, 2.18, 4.89], [10.6, 8.87, 1.43], [11.55, 13.89, 3.95], [1.21, 12.36, 8.54], [8.15, 13.47, 11.67]], "Ge": [[10.75, 13.21, 9.42], [3.37, 10.35, 9.9], [3.51, 2.36, 3.99], [3.38, 5.46, 0.09], [2.67, 9.42, 6.78], [0.87, 3.24, 7.84], [10.5, 5.67, 7.35], [6.11, 9.82, 5.93], [12.32, 7.18, 0.93], [10.83, 9.48, 9.62], [0.33, 6.57, 12.84], [10.39, 11.93, 2.98], [0.73, 1.27, 4.92], [8.42, 6.58, 9.95], [10.56, 5.7, 3.57], [14.04, 5.9, 9.25]], "P": [[10.46, 1.44, 12.01], [12.41, 1.0, 0.43], [8.3, 12.03, 4.32], [11.73, 2.77, 13.24], [6.77, 13.54, 3.76], [6.49, 1.02, 12.52], [12.24, 13.28, 13.14]], "Se": [[3.6, 7.61, 13.19], [11.92, 6.88, 8.97], [7.24, 10.11, 3.82], [4.13, 11.14, 5.98], [11.34, 12.53, 7.17], [4.88, 12.11, 0.81], [10.18, 11.53, 10.96], [12.33, 5.09, 2.11], [3.13, 2.55, 7.95], [9.14, 8.48, 11.13], [5.19, 8.46, 9.45], [11.91, 6.06, 5.47], [0.02, 3.66, 10.05], [0.5, 8.03, 0.67], [5.36, 4.19, 13.63], [1.26, 7.29, 10.75], [1.05, 9.02, 5.09], [9.49, 12.11, 0.9], [4.0, 1.48, 1.79], [0.92, 5.51, 7.1], [2.69, 10.78, 12.21], [5.65, 4.76, 9.02], [2.92, 0.46, 5.38], [8.65, 4.49, 4.31], [12.04, 6.55, 12.69], [5.49, 7.51, 5.8], [1.33, 3.41, 4.08], [3.24, 5.76, 2.42], [1.32, 4.47, 13.46], [11.51, 9.86, 3.44], [5.23, 3.69, 4.63], [3.53, 2.87, 11.52], [7.12, 8.48, 13.86], [13.46, 1.64, 6.88]]}}, "density": {"method": "The volume that VASP's r²SCAN+rVV10 gave after the learned potential's quench.", "known_error": "It was about 4% under the measured density in 32 chalcogenide glasses and films.", "g_per_cm3": 4.45}, "thermal_conductivity": {"method": "Calculated by the harmonic theory of Allen and Feldman, in r²SCAN+rVV10 without spin, by our plane-wave PAW DFT code. That relaxed the cell's atoms again at its volume, to 0.003 eV/Å, and found its force constants by perturbation theory, at 300 eV and Γ. They were interpolated to 4×4×4 wavevectors, with the long-ranged forces of the Born charges. A mode's diffusivity sums its couplings to the others by the heat flux, and we gave that sum's delta function a Gaussian's standard deviation of 0.45 meV, which is four spacings of the lower half of the modes. The modes have Bose–Einstein statistics, and the structure is frozen at every temperature. Anharmonicity, the long free paths of sound waves, any electrons' heat and a film's interfaces are left out.", "known_error": "It usually reads low, and it failed its check on changes. For about 35 chalcogenide glasses and films at room temperature, it gave a median of about 0.75 of the measured value, and 0.6 to 1.15 for eight in ten. Most bulk selenides read about 0.7, as did Ge₂Sb₂Te₅, the best-measured film, while one laboratory's films and two Te-rich glasses mostly read high. It followed the changes among bulk Ge–Ga–Se glasses, but among like tellurides it did worse than assuming none. Other temperatures are unchecked, and many such glasses soften or crystallise below 600 K.", "at_300_k_w_per_m_k": 0.17, "along_x_y_and_z_at_300_k_w_per_m_k": [0.181, 0.159, 0.169], "by_temperature_w_per_m_k": {"100 K": 0.151, "150 K": 0.162, "200 K": 0.166, "250 K": 0.168, "300 K": 0.17, "400 K": 0.171, "500 K": 0.172, "600 K": 0.172}}, "dielectric_response": {"method": "Perturbation theory in r²SCAN+rVV10 by our DFT code, on one shifted k-point, with the ions' part from the harmonic modes at Γ. One soft mode can dominate that part in a cell.", "known_error": "These weren't checked against measurements, and defect levels in a quenched cell's gap can inflate them. In 99 chalcogenide cells the electronic constant was a median 6% above that of a method in VASP, and the static one 9%. In this cell, the program warned that the k-points may be too few for this response.", "electronic_dielectric_constant": 10.7, "static_dielectric_constant": 16.8, "mean_born_charges_e": {"As": 0.29, "Ge": 2.3, "P": 0.07, "Se": -1.48}}, "run_times": ["r²SCAN+rVV10 relaxation, perturbation theory with a field and Allen–Feldman sums in our DFT code (102 atoms): 1,018 s on 16 vCPUs (AMD EPYC)."]}